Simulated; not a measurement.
{"material": "BaSn₀.₂₅Ti₀.₇₅O₃/KTa₀.₅Sb₀.₅O₃ on BaSn₀.₂₅Ti₀.₇₅O₃(001)", "family": "junctions of perovskite oxides", "design": {"substrate": "BaSn0.25Ti0.75O3", "face": "001", "first": "BaSn0.25Ti0.75O3", "second": "KTa0.5Sb0.5O3"}, "junction": "BaSn₀.₂₅Ti₀.₇₅O₃/KTa₀.₅Sb₀.₅O₃ on BaSn₀.₂₅Ti₀.₇₅O₃(001)", "structure": "perovskite", "substrate": "BaSn₀.₂₅Ti₀.₇₅O₃", "face": "(001)", "method": {"program": "dft", "version": "0.2.0 for most permittivities and relaxations of superlattices", "settings": "PAW at 520 eV. Each layer is relaxed in r²SCAN as a strained bulk crystal. Its band edges are those of a dielectric-dependent hybrid, which is PBE0 with its share of exact exchange set once to the inverse of the layer's electronic permittivity in r²SCAN. r²SCAN adds the shifts from a finer k-mesh and from spin–orbit coupling. The potentials at the atoms of an r²SCAN superlattice line up the two layers, whose middles are held while the interfaces relax, and the barriers are the mean of its two interfaces'."}, "check_against_measurements": {"summary": "The barrier for holes was compared with five measured junctions (Schafranek et al., 2011; Treske et al., 2015; Baniecki et al., 2017; Kim et al., 2019; Hoffmann et al., 2026), which are too few for a verdict. Two of the five are photoemission values that their authors think 0.3 and 0.4 eV too small, and two more junctions were left out since laboratories disagree. Its mean error was 0.58 eV in a value, more than the measured values' mean size of 0.34 eV, and 0.43 eV in a change between two junctions, which beats predicting no change (0.73 eV) only through one of the five. Two barriers calculated as 1.1 eV were measured as 0.16 and 0.30 eV, and one calculated as −0.54 eV as 0.15 eV. HSE06, which hadn't been chosen beforehand, did better on the same five, with 0.37 eV in a value and 0.16 eV in a change. The barrier for electrons did worse than predicting no change, with a mean error of 1.2 eV on six junctions, whose values were derived from valence offsets and gaps, or from tunnelling fits that their authors call underestimates (Kim et al., 2017 and 2019; Cho et al., 2021). Alloys and the gaps are unchecked.", "properties": {"barrier for holes": {"bar": "missed, with too few cases, an error in a change of 0.43 eV, against a bar of 0.35 and 0.73 for predicting no change, and an error in a value of 0.58 eV, against a bar of 0.17", "least_change_taken_as_resolved": "0.75 eV"}}, "failed": {"barrier for electrons": "an error in a change of 0.83 eV, against a bar of 0.13 and 0.27 for predicting no change"}}, "warnings": "An alloy is one small ordered cell, the interfaces are undoped, and the atoms don't vibrate. Whether a layer could be grown, or would relax its strain, separate or take another structure, is untested. Each bulk layer keeps a centre of inversion, so a ferroelectric is calculated unpolarised. The superlattice's free planes can polarise. In five junctions with a titanate, barring their moves in the plane changed the r²SCAN line-up by up to 0.05 eV. Relaxed in the DFT code's r²SCAN, eleven alloys' lattice constants lay from 0.1% below to 0.8% above the interpolated ones, so an alloy's strains can be out by that much. Two B cations in equal amounts are in rock-salt order, whose gap may be far from a random alloy's. The layers share an AO plane at one interface and a BO₂ plane at the other, and the barriers are the mean of the two. Those planes leave no charge even where the cations' valences differ, so any electron gas is left out.", "definitions": "The barrier for electrons is the second layer's conduction edge less the first's, and that for holes is the first's valence edge less the second's. Of the four methods, the last is the result, and the only one that the check against measurements speaks of. The substrate only sets the lattice in the plane. Strain is positive under tension, against a lattice that in an alloy is interpolated linearly between calculated ones.", "barriers_from_the_first_layer_into_the_second_eV": {"r²SCAN": {"electrons": 0.895, "holes": -0.133}, "HSE06": {"electrons": 0.833, "holes": -0.077}, "dielectric-dependent hybrid": {"electrons": 0.994, "holes": 0.215}, "that hybrid with spin–orbit coupling": {"electrons": 0.988, "holes": 0.22}}, "calculated_alignment": "straddling (type I)", "layers": [{"material": "BaSn₀.₂₅Ti₀.₇₅O₃", "is_an_ordered_model_of_an_alloy": true, "strains_along_the_cell_vectors_in_the_plane_percent": [0.0, 0.0], "principal_strains_in_the_plane_percent": [0.0, 0.0], "strain_along_the_growth_percent": 0.01, "mean_bonds_A": {"Sn–O": 2.068, "Ti–O": 1.996}, "mean_B_O_B_angles_degrees": {"in the plane": 180.0, "across the plane": 180.0}, "electronic_permittivity_r2scan": 5.39, "share_of_exact_exchange": 0.185, "orbitals_of_the_edges_r2scan": {"valence": {"O 2p": 1.0}, "conduction": {"Ti 3d": 1.0}}, "gap_eV": {"r²SCAN": 2.251, "HSE06": 3.319, "dielectric-dependent hybrid": 3.474, "that hybrid with spin–orbit coupling": 3.471}, "structure_before_relaxing_A": {"symbols": ["O", "O", "O", "O", "O", "O", "O", "O", "O", "O", "O", "O", "Sn", "Ti", "Ti", "Ti", "Ba", "Ba", "Ba", "Ba"], "cell": [[5.697, 0.0, 0.0], [0.0, 5.697, 0.0], [0.0, 0.0, 8.057]], "positions": [[1.281825, 1.566675, -0.201419], [4.130325, 1.281825, 0.201419], [1.566675, 4.415175, -0.201419], [4.415175, 4.130325, 0.201419], [0.284858, 0.0, 2.01425], [2.563642, 2.8485, 2.01425], [1.281825, 1.566675, 4.229919], [4.130325, 1.281825, 3.827081], [1.566675, 4.415175, 4.229919], [4.415175, 4.130325, 3.827081], [-0.284858, 0.0, 6.04275], [3.133358, 2.8485, 6.04275], [0.0, 0.0, 0.0], [2.8485, 2.8485, 0.0], [0.0, 0.0, 4.0285], [2.8485, 2.8485, 4.0285], [2.8485, 0.0, 2.01425], [0.0, 2.8485, 2.01425], [2.8485, 0.0, 6.04275], [0.0, 2.8485, 6.04275]]}, "structure_after_relaxing_A": {"symbols": ["O", "O", "O", "O", "O", "O", "O", "O", "O", "O", "O", "O", "Sn", "Ti", "Ti", "Ti", "Ba", "Ba", "Ba", "Ba"], "cell": [[5.697, 0.0, 0.0], [0.0, 5.697, 0.0], [0.00012, -0.000166, 8.058076]], "positions": [[1.460532, 1.46028, 8.058057], [4.23655, 1.460408, 6e-05], [1.46057, 4.236426, 8.058016], [4.236587, 4.236555, 1.9e-05], [4.5e-05, 2e-06, 2.074586], [2.84851, 2.848425, 2.035144], [1.425097, 1.424983, 4.029055], [4.272008, 1.424964, 4.028974], [1.425112, 4.27187, 4.029102], [4.272023, 4.271852, 4.02902], [5.697075, -0.000168, 5.98349], [2.848609, 2.848409, 6.022931], [-0.0, -0.0, 0.0], [2.8485, 2.8485, 0.0], [6e-05, -8.3e-05, 4.029038], [2.84856, 2.848417, 4.029038], [2.848495, -0.000119, 2.04641], [4.1e-05, 2.848496, 2.046396], [2.848625, -4.6e-05, 6.011665], [7.8e-05, 2.848338, 6.01168]]}}, {"material": "KTa₀.₅Sb₀.₅O₃", "is_an_ordered_model_of_an_alloy": true, "strains_along_the_cell_vectors_in_the_plane_percent": [1.28, 1.28], "principal_strains_in_the_plane_percent": [1.28, 1.28], "strain_along_the_growth_percent": -0.59, "mean_bonds_A": {"Ta–O": 2.0, "Sb–O": 2.004}, "mean_B_O_B_angles_degrees": {"in the plane": 180.0, "across the plane": 180.0}, "electronic_permittivity_r2scan": 4.25, "share_of_exact_exchange": 0.235, "orbitals_of_the_edges_r2scan": {"valence": {"O 2p": 1.0}, "conduction": {"O 2s": 0.198, "O 2p": 0.152, "Ta 6s": 0.011, "Ta 5d": 0.264, "Sb 5s": 0.373}}, "gap_eV": {"r²SCAN": 3.013, "HSE06": 4.075, "dielectric-dependent hybrid": 4.683, "that hybrid with spin–orbit coupling": 4.678}, "structure_before_relaxing_A": {"symbols": ["O", "O", "O", "O", "O", "O", "O", "O", "O", "O", "O", "O", "Ta", "Sb", "Sb", "Ta", "K", "K", "K", "K"], "cell": [[5.697, 0.0, 0.0], [0.0, 5.697, 0.0], [0.0, 0.0, 7.893532]], "positions": [[1.281825, 1.566675, -0.197362], [4.130325, 1.281825, 0.197362], [1.566675, 4.415175, -0.197362], [4.415175, 4.130325, 0.197362], [0.284816, 0.0, 1.973383], [2.563684, 2.8485, 1.973383], [1.281825, 1.566675, 4.144128], [4.130325, 1.281825, 3.749404], [1.566675, 4.415175, 4.144128], [4.415175, 4.130325, 3.749404], [-0.284816, 0.0, 5.920149], [3.133316, 2.8485, 5.920149], [0.0, 0.0, 0.0], [2.8485, 2.8485, 0.0], [0.0, 0.0, 3.946766], [2.8485, 2.8485, 3.946766], [2.8485, 0.0, 1.973383], [0.0, 2.8485, 1.973383], [2.8485, 0.0, 5.920149], [0.0, 2.8485, 5.920149]]}, "structure_after_relaxing_A": {"symbols": ["O", "O", "O", "O", "O", "O", "O", "O", "O", "O", "O", "O", "Ta", "Sb", "Sb", "Ta", "K", "K", "K", "K"], "cell": [[5.697, 0.0, 0.0], [0.0, 5.697, 0.0], [-0.000181, 0.0, 7.907415]], "positions": [[1.421547, 1.42166, 7.907291], [4.275337, 1.421673, 0.000123], [1.421482, 4.275327, 7.907292], [4.275272, 4.27534, 0.000124], [0.000111, 1.8e-05, 1.977618], [2.848299, 2.848518, 1.97609], [1.426746, 1.426827, 3.95383], [4.270137, 1.42684, 3.953583], [1.426682, 4.27016, 3.953831], [4.270073, 4.270173, 3.953584], [5.696708, -1.8e-05, 5.929797], [2.84852, 2.848482, 5.931325], [0.0, 0.0, 0.0], [2.8485, 2.8485, 0.0], [-9e-05, 0.0, 3.953707], [2.84841, 2.8485, 3.953707], [2.848422, -6.5e-05, 1.976881], [-1.2e-05, 2.848435, 1.976826], [2.848397, 6.5e-05, 5.930534], [-0.000169, 2.848565, 5.930589]]}}], "superlattice": {"thicknesses_A": {"BaSn₀.₂₅Ti₀.₇₅O₃": 22.2, "KTa₀.₅Sb₀.₅O₃": 25.7}, "atoms_held": [1, 3, 6, 8, 11, 14, 17, 20, 23, 26, 29, 31, 34, 36, 39, 42, 45, 48, 51, 53, 56, 59, 63, 66, 70, 73, 76, 79, 82, 85, 89, 92, 95, 98, 102, 105, 108, 111, 115, 118], "structure_before_relaxing_A": {"symbols": ["O", "O", "O", "O", "O", "O", "O", "O", "O", "O", "O", "O", "O", "O", "O", "O", "O", "O", "O", "O", "O", "O", "O", "O", "O", "O", "O", "O", "O", "O", "O", "O", "O", "Sn", "Sn", "Sn", "Ti", "Ti", "Ti", "Ti", "Ti", "Ti", "Ti", "Ti", "Ba", "Ba", "Ba", "Ba", "Ba", "Ba", "Ba", "Ba", "Ba", "Ba", "Ba", "O", "O", "O", "O", "O", "O", "O", "O", "O", "O", "O", "O", "O", "O", "O", "O", "O", "O", "O", "O", "O", "O", "O", "O", "O", "O", "O", "O", "O", "O", "O", "O", "O", "O", "O", "O", "O", "O", "O", "Ta", "Ta", "Ta", "Sb", "Sb", "Sb", "Sb", "Sb", "Sb", "Sb", "Ta", "Ta", "Ta", "K", "K", "K", "K", "K", "K", "K", "K", "K", "K", "K", "K", "K"], "cell": [[5.697, 0.0, 0.0], [0.0, 5.697, 0.0], [-0.000258, -0.000456, 47.858808]], "positions": [[1.460154, 1.459989, 47.858789], [1.460532, 1.46028, 8.058057], [1.460652, 1.460114, 16.116133], [4.23667, 1.460242, 8.058136], [4.23679, 1.460076, 16.116212], [1.460192, 4.236135, 47.858748], [1.46057, 4.236426, 8.058016], [1.46069, 4.23626, 16.116092], [4.236707, 4.236389, 8.058095], [4.236827, 4.236223, 16.116171], [4.5e-05, 2e-06, 2.074586], [0.000165, 5.696836, 10.132662], [0.000285, 5.69667, 18.190738], [2.84851, 2.848425, 2.035144], [2.84863, 2.848259, 10.09322], [2.84875, 2.848093, 18.151296], [1.425097, 1.424983, 4.029055], [1.425217, 1.424817, 12.087131], [1.425337, 1.424651, 20.145207], [4.272008, 1.424964, 4.028974], [4.272128, 1.424798, 12.08705], [4.272248, 1.424632, 20.145126], [1.425112, 4.27187, 4.029102], [1.425232, 4.271704, 12.087178], [1.425352, 4.271538, 20.145254], [4.272023, 4.271852, 4.02902], [4.272143, 4.271686, 12.087096], [4.272263, 4.27152, 20.145172], [7.5e-05, 5.696832, 5.98349], [0.000195, 5.696666, 14.041566], [2.848609, 2.848409, 6.022931], [2.848729, 2.848243, 14.081007], [2.848849, 2.848077, 22.139083], [0.0, -0.0, 0.0], [0.00012, 5.696834, 8.058076], [0.00024, 5.696668, 16.116152], [2.84862, 2.848334, 8.058076], [2.84874, 2.848168, 16.116152], [6e-05, 5.696917, 4.029038], [0.00018, 5.696751, 12.087114], [0.0003, 5.696585, 20.14519], [2.84856, 2.848417, 4.029038], [2.84868, 2.848251, 12.087114], [2.8488, 2.848085, 20.14519], [2.848495, 5.696881, 2.04641], [2.848615, 5.696715, 10.104486], [2.848735, 5.696549, 18.162562], [4.1e-05, 2.848496, 2.046396], [0.000161, 2.84833, 10.104472], [0.000281, 2.848164, 18.162548], [2.848625, -4.6e-05, 6.011665], [2.848745, 5.696788, 14.069741], [7.8e-05, 2.848338, 6.01168], [0.000198, 2.848172, 14.069756], [0.000318, 2.848006, 22.127832], [1.422013, 1.421204, 24.136439], [1.421832, 1.421204, 32.043854], [1.421651, 1.421204, 39.951269], [4.275622, 1.421216, 24.136686], [4.275441, 1.421216, 32.044101], [4.27526, 1.421216, 39.951516], [4.275337, 1.421673, 0.000123], [1.421948, 4.27487, 24.13644], [1.421767, 4.27487, 32.043855], [1.421586, 4.27487, 39.95127], [4.275557, 4.274884, 24.136687], [4.275376, 4.274883, 32.044102], [4.275195, 4.274883, 39.951517], [4.275272, 4.27534, 0.000124], [0.000396, 5.696562, 26.114181], [0.000215, 5.696562, 34.021596], [3.4e-05, 5.696562, 41.929011], [2.848584, 2.848061, 26.112653], [2.848403, 2.848061, 34.020068], [2.848222, 2.848061, 41.927483], [1.427031, 1.426371, 28.090393], [1.42685, 1.426371, 35.997808], [1.426669, 1.426371, 43.905223], [4.270422, 1.426384, 28.090146], [4.270241, 1.426384, 35.997561], [4.27006, 1.426384, 43.904976], [1.426967, 4.269703, 28.090394], [1.426786, 4.269703, 35.997809], [1.426605, 4.269703, 43.905224], [4.270358, 4.269716, 28.090147], [4.270177, 4.269716, 35.997562], [4.269996, 4.269716, 43.904977], [0.000174, 5.696526, 22.158945], [-7e-06, 5.696526, 30.06636], [-0.000188, 5.696526, 37.973775], [5.696631, 5.696526, 45.88119], [2.848805, 2.848026, 30.067888], [2.848624, 2.848026, 37.975303], [2.848443, 2.848026, 45.882718], [0.000285, 5.696544, 24.136563], [0.000104, 5.696544, 32.043978], [-7.7e-05, 5.696544, 39.951393], [2.848785, 2.848044, 24.136563], [2.848604, 2.848044, 32.043978], [2.848423, 2.848044, 39.951393], [2.8485, 2.8485, 0.0], [0.000195, 5.696544, 28.09027], [1.4e-05, 5.696544, 35.997685], [-0.000167, 5.696544, 43.9051], [2.848695, 2.848044, 28.09027], [2.848514, 2.848044, 35.997685], [2.848333, 2.848044, 43.9051], [2.848707, 5.696478, 26.113444], [2.848526, 5.696478, 34.020859], [2.848345, 5.696478, 41.928274], [0.000273, 2.847978, 26.113389], [9.2e-05, 2.847978, 34.020804], [-8.9e-05, 2.847978, 41.928219], [2.848863, 5.696608, 22.159682], [2.848682, 5.696608, 30.067097], [2.848501, 5.696609, 37.974512], [2.84832, -0.000391, 45.881927], [0.000116, 2.848108, 30.067152], [-6.5e-05, 2.848108, 37.974567], [-0.000246, 2.848108, 45.881982]]}, "structure_after_relaxing_A": {"symbols": ["O", "O", "O", "O", "O", "O", "O", "O", "O", "O", "O", "O", "O", "O", "O", "O", "O", "O", "O", "O", "O", "O", "O", "O", "O", "O", "O", "O", "O", "O", "O", "O", "O", "Sn", "Sn", "Sn", "Ti", "Ti", "Ti", "Ti", "Ti", "Ti", "Ti", "Ti", "Ba", "Ba", "Ba", "Ba", "Ba", "Ba", "Ba", "Ba", "Ba", "Ba", "Ba", "O", "O", "O", "O", "O", "O", "O", "O", "O", "O", "O", "O", "O", "O", "O", "O", "O", "O", "O", "O", "O", "O", "O", "O", "O", "O", "O", "O", "O", "O", "O", "O", "O", "O", "O", "O", "O", "O", "O", "Ta", "Ta", "Ta", "Sb", "Sb", "Sb", "Sb", "Sb", "Sb", "Sb", "Ta", "Ta", "Ta", "K", "K", "K", "K", "K", "K", "K", "K", "K", "K", "K", "K", "K"], "cell": [[5.697, 0.0, 0.0], [0.0, 5.697, 0.0], [-0.000258, -0.000456, 47.858808]], "positions": [[1.453129, 1.451593, 47.949146], [1.460532, 1.46028, 8.058057], [1.463237, 1.461899, 16.10907], [4.23667, 1.460242, 8.058136], [4.234271, 1.461872, 16.109083], [1.453167, 4.24453, 47.949106], [1.46057, 4.236426, 8.058016], [1.463275, 4.234475, 16.109029], [4.236707, 4.236389, 8.058095], [4.234308, 4.234427, 16.109042], [-0.000306, 2e-06, 2.083586], [0.000165, 5.696836, 10.132662], [0.000354, 5.69667, 18.187056], [2.848412, 2.848425, 2.039419], [2.84863, 2.848259, 10.09322], [2.848742, 2.848093, 18.169649], [1.427797, 1.428515, 4.049617], [1.425217, 1.424817, 12.087131], [1.410544, 1.433386, 20.129526], [4.268595, 1.427637, 4.049452], [4.272128, 1.424798, 12.08705], [4.287086, 1.433384, 20.129467], [1.427812, 4.268338, 4.049664], [1.425232, 4.271704, 12.087178], [1.410559, 4.262803, 20.129573], [4.26861, 4.269179, 4.049498], [4.272143, 4.271686, 12.087096], [4.287101, 4.262769, 20.129513], [-0.000276, 5.696832, 5.990757], [0.000195, 5.696666, 14.041566], [2.848376, 2.848409, 6.019886], [2.848729, 2.848243, 14.081007], [2.848875, 2.848077, 22.161513], [-0.001032, 0.0, -0.031736], [0.00012, 5.696834, 8.058076], [0.000259, 5.696668, 16.121682], [2.84862, 2.848334, 8.058076], [2.848752, 2.848168, 16.09874], [-0.00175, 5.696917, 4.022457], [0.00018, 5.696751, 12.087114], [0.000342, 5.696585, 20.143159], [2.847076, 2.848417, 4.076101], [2.84868, 2.848251, 12.087114], [2.848842, 2.848085, 20.109203], [2.847633, 5.696881, 2.072439], [2.848615, 5.696715, 10.104486], [2.848803, 5.696549, 18.203616], [-0.000826, 2.848496, 2.072413], [0.000161, 2.84833, 10.104472], [0.000294, 2.848164, 18.165459], [2.848458, -4.6e-05, 6.017768], [2.848745, 5.696788, 14.069741], [-7e-05, 2.848338, 6.017814], [0.000198, 2.848172, 14.069756], [0.000321, 2.848006, 22.045961], [1.40962, 1.43089, 24.124805], [1.421832, 1.421204, 32.043854], [1.42129, 1.421362, 39.944926], [4.288033, 1.430906, 24.124896], [4.275441, 1.421216, 32.044101], [4.274737, 1.421283, 39.944256], [4.24482, 1.453609, 0.08997], [1.409555, 4.265184, 24.124806], [1.421767, 4.27487, 32.043855], [1.421225, 4.274712, 39.944927], [4.287968, 4.265194, 24.124897], [4.275376, 4.274883, 32.044102], [4.274672, 4.274816, 39.944257], [4.244755, 4.243403, 0.08997], [0.000345, 5.696562, 26.119959], [0.000215, 5.696562, 34.021596], [-0.001659, 5.696562, 41.918948], [2.848698, 2.848061, 26.097875], [2.848403, 2.848061, 34.020068], [2.849087, 2.848061, 41.915623], [1.429063, 1.427893, 28.087935], [1.42685, 1.426371, 35.997808], [1.430224, 1.429839, 43.884863], [4.26846, 1.427914, 28.087813], [4.270241, 1.426384, 35.997561], [4.267133, 1.429278, 43.885301], [1.428999, 4.268181, 28.087936], [1.426786, 4.269703, 35.997809], [1.43016, 4.266235, 43.884864], [4.268396, 4.268186, 28.087814], [4.270177, 4.269716, 35.997562], [4.267069, 4.266822, 43.885302], [0.00025, 5.696526, 22.169097], [4.1e-05, 5.696526, 30.062981], [-0.000188, 5.696526, 37.973775], [5.695425, 5.696526, 45.830336], [2.848814, 2.848026, 30.06496], [2.848624, 2.848026, 37.975303], [2.84891, 2.848026, 45.880212], [0.000295, 5.696544, 24.124094], [0.000104, 5.696544, 32.043978], [-0.00051, 5.696544, 39.948578], [2.848799, 2.848044, 24.123138], [2.848604, 2.848044, 32.043978], [2.848112, 2.848044, 39.947787], [2.848328, 2.8485, -0.006265], [0.000223, 5.696544, 28.088444], [1.4e-05, 5.696544, 35.997685], [-0.00022, 5.696544, 43.891296], [2.848734, 2.848044, 28.090151], [2.848514, 2.848044, 35.997685], [2.84877, 2.848044, 43.889249], [2.848745, 5.696478, 26.112762], [2.848526, 5.696478, 34.020859], [2.848559, 5.696478, 41.919672], [0.00028, 2.847978, 26.131528], [9.2e-05, 2.847978, 34.020804], [-0.001436, 2.847978, 41.91959], [2.848814, 5.696608, 22.060422], [2.848671, 5.696608, 30.067886], [2.848501, 5.696609, 37.974512], [2.849047, -0.000391, 45.867525], [0.000157, 2.848108, 30.068604], [-6.5e-05, 2.848108, 37.974567], [-0.001502, 2.848108, 45.867711]]}}, "run_times": ["r²SCAN relaxation of a strained layer in the DFT code, 4 runs (20 atoms): 27 to 62 s each on 16 vCPUs (AMD EPYC, Intel Xeon).", "r²SCAN bands and permittivity of a strained layer in the DFT code (20 atoms): 379 s on 16 vCPUs (AMD EPYC).", "r²SCAN, HSE06, dielectric-dependent hybrid and spin–orbit levels of a strained layer in the DFT code, 2 runs (20 atoms): 115 to 117 s each on 16 vCPUs (AMD EPYC, Intel Xeon).", "r²SCAN bands and permittivity of a strained layer in the DFT code (20 atoms): 134 s on 16 vCPUs (Intel Xeon).", "r²SCAN relaxation of the superlattice (120 atoms): 235 s on 16 vCPUs (Intel Xeon)."]}